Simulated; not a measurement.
{"formula": "YbCu2", "space_group": "P6_3/mmc", "property": "relaxed structure and formation energy", "method": {"name": "r²SCAN", "program": "our DFT code", "known_error": "On alloys and other crystals with few anions or none in our tests, it missed measured formation enthalpies by 0.05 eV per atom and volumes by 1.5% on average. Its competing phases and elements may have used any of our builds. Put on one zero, their energies agreed within 0.13 meV per atom in nine of ten, but about one magnetic run in fifty ended in another state."}, "notes": ["A learned potential took the relaxation's first steps, and DFT finished it. No distortion of lower symmetry was looked for, except any that an order of spins or orbitals brings, so the crystal may be unstable against one.", "The hull is built from a list of measured and predicted phases of these elements, in the same method. Most of those were relaxed by a learned potential and then loosely by DFT, which in a few left the potential's cell as it was.", "In our tests the cohesive energies of 22 transition metals missed by 0.4 eV per atom on average, and a compound carries its elements' errors in proportion.", "The states at the Fermi level are averaged over about 0.1 eV.", "A label such as Cu1 counts that element's sites, in the structure's order.", "The formation energy is relative to fcc Yb and fcc Cu.", "A real form can lie above another if it is made at high pressure or temperature. DFT can also misrank two forms, as r²SCAN puts rutile above anatase, and hcp Co above bcc.", "r²SCAN binds trivalent Yb too weakly, by about 0.6 eV for each Yb atom beyond its usual error, and divalent YbCl₂ by 0.4, in our tests against measurement. It also puts Yb's filled 4f levels too high, which narrows the gap of a compound of divalent Yb or closes it."], "values": {"formation_energy_eV_per_atom": -0.21, "energy_above_hull_meV_per_atom": 8, "cohesive_energy_eV_per_atom": 3.48, "band_gap_eV": 0.0, "states_at_fermi_level_per_eV_per_atom": 0.63, "unenhanced_sommerfeld_coefficient_mJ_per_K2_per_mol_of_atoms": 1.48, "density_g_per_cm3": 10.22, "volume_Å3_per_atom": 16.25, "magnetic_order": "none", "formation_energy_with_spin_orbit_eV_per_atom": -0.228, "band_gap_with_spin_orbit_eV": 0.0, "states_at_fermi_level_with_spin_orbit_per_eV_per_atom": null, "dimensions_of_bonding": 3, "is_polar": false, "nearest_neighbours_Å": {"Cu–Cu": 2.56, "Yb–Cu": 3.01}, "neighbours": {"Yb": "12 Cu (3 at 3.01, 3 at 3.03 and 6 at 3.05 Å) and 4 Yb (3 at 3.15 and 1 at 3.21 Å)", "Cu1": "6 Cu at 2.57 Å and 6 Yb at 3.03 Å [icosahedron]", "Cu2": "6 Cu (2 at 2.56, 2 at 2.57 and 2 at 2.61 Å) and 6 Yb (2 at 3.01 and 4 at 3.05 Å) [icosahedron]"}, "lowest_mixture_of_other_formulas": [{"formula": "YbCu5", "space_group": "P6/mmm", "share_of_atoms": 0.5, "formation_energy_eV_per_atom": -0.168, "structure_is_from": "the Materials Project"}, {"formula": "YbCu", "space_group": "Pnma", "share_of_atoms": 0.5, "formation_energy_eV_per_atom": -0.225, "structure_is_from": "the Materials Project"}], "energy_above_that_mixture_meV_per_atom": -14}, "measured": ["Measured on YbCu2 (Imma): volume 18.22 Å³/atom (diffraction)."], "structure": {"cell": {"a": 5.174, "c": 8.412}, "sites": [["Yb", "4f", "1/3", "2/3", 0.0591], ["Cu", "2a", 0, 0, 0], ["Cu", "6h", 0.835, 0.67, 0.25]], "relaxed_in": "r²SCAN", "before_relaxation": {"source": "a calculated one from the Materials Project", "space_group": "P6_3/mmc", "cell": {"a": 5.127, "c": 8.446}, "sites": [["Yb", "4f", "1/3", "2/3", 0.0606], ["Cu", "2a", 0, 0, 0], ["Cu", "6h", 0.833, 0.666, 0.25]]}}, "notes_on_the_results": {"notes": ["The values with spin–orbit coupling rest on a further run, with no atom moved. All the others leave it out. In our tests on six compounds, our DFT code and VASP differed by 0.01 eV per atom on average in the coupling's effect on the formation energy. The states vary steeply with energy near the Fermi level, so their average can be far from the density at that level itself.", "The crystal lies 8 meV per atom above another structure of this formula, a measured one (COD 1524587) in space group Imma. That structure has a formation energy of −0.219 eV per atom and 17.4 Å³ per atom, and is listed with 6 atoms in its primitive cell. On its own mesh of k-points, that structure's gap is zero in r²SCAN.", "The relaxed crystal is itself among the listed phases, one from the Materials Project, and the Materials Project or the COD lists a sample in its space group.", "No lower state came from starting with parallel or opposed spins."]}, "run_times": {"relaxation_and_ground_state": ["Our DFT code, r²SCAN single point, 10 runs (12 atoms): from 17 s (245 k-points, light settings) to 60 s (245 k-points, spin-polarised, light settings) on 4 vCPUs (Intel Xeon), summing to 6.2 min.", "Our DFT code, r²SCAN single point, 2 runs (24 atoms, 120 k-points, spin-polarised, light settings): 36 to 48 s each on 16 vCPUs (Intel Xeon).", "Our DFT code, r²SCAN relaxation (12 atoms, 245 k-points, 6 steps): 10 s on 16 vCPUs (Intel Xeon).", "Our DFT code, r²SCAN single point with band energies (12 atoms, 320 k-points, bands at 125 k-points): 24 s on 16 vCPUs (Intel Xeon).", "Our DFT code, r²SCAN single point with density of states (12 atoms, 144 k-points, 1,152-point k-mesh for the density of states): 52 s on 4 vCPUs (Intel Xeon).", "Our DFT code, r²SCAN+SOC single point with density of states (12 atoms, 144 k-points, 1,152-point k-mesh for the density of states): 42 s on 16 vCPUs (Intel Xeon).", "Together these used 71 vCPU-minutes."]}}